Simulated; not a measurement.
{"formula": "Rh2CuSn", "space_group": "Fm-3m", "property": "dilute substitutional solute", "of": {"solute": "Ir"}, "method": {"name": "r²SCAN supercell, relaxed in a fixed cell and corrected for its strain", "program": "dft", "known_error": "In pure non-magnetic metals, plain r²SCAN missed 22 measured heats of solution by 0.13 eV on average and up to 0.5, 32 changes of volume by 0.6 Å³ and up to 3.8, with transition metals' the worst, and 18 bindings with a vacancy by 0.07 eV and up to 0.2, and all three heats at saturation were 0.3 to 0.7 eV too high; no compound was checked."}, "notes": ["One atom of Ir took the place of one of Rh or Cu or Sn in a supercell of 64 atoms that repeats every 10.7 Å, and the atoms were relaxed in the fixed cell. Each of three unlike sites was calculated.", "The values leave out spin–orbit coupling."], "values": {"replaces": "Rh", "heat_of_solution_from_its_element_eV": 0.15, "chemical_potential_of_the_replaced_atom_for_that_heat_from_its_element_eV": -0.49, "heat_of_solution_at_saturation_eV": 0.16, "change_of_volume_Å3_per_solute_atom": 0.6}, "structure": {"cell": {"a": 6.154}, "sites": [["Rh", "8c", 0.25, 0.25, 0.25], ["Cu", "4a", 0, 0, 0], ["Sn", "4b", 0.5, 0.5, 0.5]], "relaxed_in": "r²SCAN", "starting_structure": "a measured one from the Crystallography Open Database"}, "ground_state": {"method": "r²SCAN", "program": "dft", "energy_above_hull_meV_per_atom": 0, "magnetic_order": "none"}, "notes_on_the_results": {"notes": ["Its heat of solution on Rh is 0.15 eV, counted from fcc Ir (space group Fm-3m). That is for the growth of the host that favours the solute most, with a chemical potential, counted from the element at 0 K, of −0.49 eV for Rh, in equilibrium with elemental Cu and solid RhSn (structure by analogy). The heat would be 1.35 eV on Cu and 1.43 eV on Sn, in the growth that favours each. So those differences needn't be site preferences. The Ir prefers the site of Rh to that of Cu by 1.55 eV where the host is grown poorest in Rh, the site of Rh to that of Cu by 0.70 eV where it is poorest in Cu, and the site of Rh to that of Sn by 0.79 eV where it is poorest in Sn. At saturation the heat on Rh is 0.16 eV, with chemical potentials, counted from the elements at 0 K, of 0.00 eV for Ir and −0.48 eV for Rh, in equilibrium with elemental Cu, elemental Ir and solid RhIrSn₂ from our own calculations. That heat depends on how stable solid RhIrSn₂ really is, for which only a predicted structure was used. The higher the heat at saturation, the less dissolves.", "With the Ir on Rh, relaxing moves the nearest atoms: 4 Cu by under 0.01 Å; 4 Sn by 0.02 Å outwards; 6 Rh by under 0.01 Å. The Ir stays on the site, and as nearest neighbours has 4 Cu at 2.66 Å, 4 Sn at 2.68 Å and 6 Rh at 3.07 Å. By the cell's stress and the host's bulk modulus, each atom of Ir would swell the crystal by 0.6 Å³, or 4% of a mean atom's volume. The Ir has next to no moment.", "On Cu the Ir would change the volume by +4.2 Å³, has next to no moment, and has 8 Rh at 2.68 Å and 6 Sn at 3.08 Å. On Sn it would change the volume by −3.3 Å³, has a moment of 0.84 μB, and has 8 Rh at 2.63 Å and 6 Cu at 3.03 Å.", "No site between the atoms was calculated. Each cell was relaxed again after the Ir had been pushed 0.3 Å off its place, so that no symmetry could hold it. That gained no more than 0.02 eV. A lower form may still have been missed. Zero-point motion and the entropy of vibrations are left out."]}, "run_times": {"this_property": ["Choice of a supercell: 2 s on 16 vCPUs (AMD EPYC).", "r²SCAN single point, 3 runs (4 atoms, 3,456 k-points): 8 to 9 s each on 4 vCPUs, summing to 25 s.", "r²SCAN single point, 6 runs (64 atoms): from 32 s (3×3×3 k-mesh, spin-polarised) to 2.4 min (6×6×6 k-mesh, spin-polarised) on 16 vCPUs, summing to 9.3 min.", "r²SCAN relaxation in a fixed cell, 10 runs (64 atoms, 3×3×3 k-mesh): from 16 s (3 steps) to 6.6 min (spin-polarised, 5 steps) on 16 vCPUs (AMD EPYC), summing to 14 min.", "Together these used 6.4 vCPU-hours.", "Its runs, timed or not, include those on the perfect crystal, but not any shared ones behind its elements' energies and its competing phases."]}}